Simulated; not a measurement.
{"formula": "PrRh3B", "space_group": "Pm-3m", "property": "plasma frequency and Fermi velocity", "method": {"name": "r²SCAN", "program": "Our DFT code and BoltzTraP2 26.3.1", "known_error": "In our tests on 28 metals, its plasma frequencies missed the measured ones by 13% in the median and were mostly too high, most of all in the magnets Fe and FeSn, at 1.7 and 2.6 times the measured."}, "notes": ["BoltzTraP2 interpolated the bands from 650 irreducible k-points. The sums over the Fermi surface are at 300 K, without spin–orbit coupling. The plasma frequency is Drude's, unscreened. All electrons are taken to have one mean free path λ, which isn't calculated. Correlations that make electrons heavier are left out.", "These are the figures of the magnetic order that is given, and can change much with that order.", "The remaining notes are on the crystal's structure and ground state.", "Pr is calculated as trivalent, with its 4f electrons held in the core, so their moment and levels are left out. Its PAW file is pslibrary's, regenerated with an added f projector that was set by agreement with VASP."], "caution": "The crystal's structure or ground state is in some doubt; see the notes after the results.", "values": {"plasma_frequency_eV": 3.7, "rms_fermi_velocity_1e5_m_per_s": 3.83, "resistivity_times_mean_free_path_1e-16_ohm_m2": 16.7, "spin_polarisation_of_current_percent": -30}, "structure": {"cell": {"a": 4.246}, "sites": [["Pr", "1a", 0, 0, 0], ["Rh", "3c", 0, 0.5, 0.5], ["B", "1b", 0.5, 0.5, 0.5]], "relaxed_in": "r²SCAN", "starting_structure": "a measured one from the Crystallography Open Database"}, "ground_state": {"method": "r²SCAN", "program": "our DFT code", "energy_above_hull_meV_per_atom": 0, "magnetic_order_without_4f_moments": "ferromagnetic", "kind_of_order_is_decided_in_this_method": false}, "notes_on_the_results": {"notes": ["The mean plasma frequency is 2.19 eV for the majority spin and 2.98 eV for the minority spin, which add in squares. In these sums the two spins have 0.22 and 0.33 states per eV and atom, with root-mean-square velocities of 3.59 and 3.98 × 10⁵ m/s. With one relaxation time, the current's spin polarisation is 30%, in favour of the minority spin.", "The remaining notes are on the crystal's structure and ground state.", "The magnetic order is undecided, since the lowest states are too close to rank with confidence. DFT often gives a metal weak moments, outside its 4f shells, that the real one lacks, so this one's may not be real."]}, "run_times": {"this_property": ["Our DFT code, r²SCAN single point with band energies, 3 runs (5 atoms, 1,024 k-points, spin-polarised): from 13 s (bands at 56 k-points) to 18 s (bands at 240 k-points) on 4 vCPUs (AMD EPYC), summing to 47 s.", "Our DFT code, r²SCAN single point with band energies, 4 runs (5 atoms, 1,024 k-points, spin-polarised): from 9 s (bands at 320 k-points) to 13 s (bands at 650 k-points) on 16 vCPUs (AMD EPYC), summing to 42 s.", "BoltzTraP2, band interpolation and Boltzmann transport, 4 runs (5 atoms, 12 bands): from 11 s (56 irreducible k-points) to 22 s (650 irreducible k-points) on 4 vCPUs (AMD EPYC), summing to 63 s.", "Together these used 19 vCPU-minutes."]}}